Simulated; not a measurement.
{"formula": "ScIr3Si7", "space_group": "R-3c", "property": "surface energy and work function", "of": {"face": "(1 0 -1 1)", "termination": "half a plane of IrSi, with Si at 0.48 Å, Si at 0.62 Å, IrSi at 1.12 Å and Sc at 1.55 Å beneath it as cut"}, "method": {"name": "r²SCAN on a slab", "program": "dft", "known_error": "In our r²SCAN tests, work functions were 0.2 eV too low on average and up to 0.7 (37 faces of 16 crystals), and five elements' mean surface energies within 21% of measurement; compounds' are untested."}, "notes": ["The surface stress is rough: in our test on one face of a metal, it went from 0.8 to 1.9 N/m with the mesh and the thickness.", "The cut leaves half of one plane on each side, and a face that ends in a whole plane can have very different values.", "The cut breaks 15.2 Ir–Si (2.42 to 2.50 Å), 11.4 Sc–Si (3.11 to 3.16 Å), 7.6 Si–Si (2.55 Å) and 5.7 Sc–Ir (3.04 Å) bonds per nm², for the two new faces together.", "The slab is bare and stoichiometric. A learned potential (PET-OMat) chose its cut and starting positions, from which r²SCAN relaxed it. A reconstruction may have been missed, and no other thickness was tried.", "The values leave out spin–orbit coupling."], "structure": {"cell": {"a": 7.522, "c": 19.907}, "sites": [["Sc", "6b", 0, 0, 0], ["Ir", "18e", 0.3238, 0, 0.25], ["Si", "6a", 0, 0, 0.25], ["Si", "36f", 0.0119, 0.2011, 0.1376]], "relaxed_in": "r²SCAN", "starting_structure": "a measured one from the Crystallography Open Database", "slab": {"atoms": 88, "thickness_A": 12.4, "surface_cell": {"a": 7.52, "b": 13.96, "gamma": 90.0}}}, "values": {"surface_energy_J_per_m2": 1.94, "work_function_eV": 4.62, "tensile_surface_stress_averaged_over_directions_N_per_m": 1.4, "outer_atoms_move_out_from_slab_middle_A": {"Si": 0.0, "Ir": -0.42}}, "ground_state": {"method": "r²SCAN", "program": "dft", "energy_above_hull_meV_per_atom": 0, "magnetic_order": "none"}, "notes_on_the_results": {"notes": ["Relaxing forms new Ir–Si bonds of 2.47 Å in place of severed ones.", "Another cut of this face gives 1.84 J/m², as the mean of its two sides."]}, "run_times": {"this_property": ["The learned potential PET-OMat, first guess at the structure, which DFT may not use (22 atoms): 9 s on 4 vCPUs (AMD EPYC).", "The learned potential PET-OMat, screening and relaxations of candidate slabs, 3 runs (at most 112 atoms): from 2.1 min (1 face) to 7.0 min (14 faces) on 16 vCPUs, summing to 11 min.", "r²SCAN relaxation in a fixed cell, 6 runs (cell with vacuum): from 33 s (44 atoms, 25 k-points, 5 steps) to 6.4 min (88 atoms, 15 k-points, 12 steps) on 16 vCPUs, summing to 19 min.", "r²SCAN single point, 11 runs: from 35 s (44 atoms, 64 k-points, cell with vacuum) to 4.2 min (88 atoms, 35 k-points, cell with vacuum) on 16 vCPUs (AMD EPYC), summing to 24 min.", "Together these used 14 vCPU-hours.", "These runs were for 6 cuts of its faces together."]}}